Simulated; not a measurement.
{"formula": "Np2O4F", "space_group": "C2/m", "property": "orbital make-up of the electronic states", "method": {"name": "r²SCAN+U (U = 1 eV on Np), with Löwdin's projections of the states", "program": "dft", "known_error": "We haven't tested it with a U on an f shell, and without a U another choice of orbitals often changes a share by 10 to 60% of itself, and typically moves a centre by 0.1 eV, or by 0.3 for an early metal's d and 0.7 for a metal's p."}, "notes": ["The DFT code projects the states on free atoms' orbitals, made orthogonal by Löwdin's method, and our own script averages over energy, so counts and shares are approximate.", "A shell's centre is the mean energy of the middle 80% of its filled states, over all its element's atoms, and its marks are the means around their 10% and 90% points. Its count includes its share of the bonds, so a formally empty shell has one too.", "What a shell has below the lowest energy that is counted, as in the 2s bands of N, O and F, is left out, so its count can be short.", "Energies are from the Fermi level, and states are counted down to −12 eV. A shell may have gaps between its marks, so its centre is a mean and needn't be a level. Weight in a distant band can pull a mark far out, and the centre too.", "The U lowers the filled states of the shell that it acts on and raises the empty ones, so these figures depend on its size.", "In reality the 5f states of Np are much changed by spin–orbit coupling and by correlation, which are left out, so their figures are only a rough guide.", "Densities of states are of both spins, and are converged to about 5%, except beside narrow peaks and in dips. Those at the Fermi level are averaged over about 0.1 eV, so beside a steep edge they take in its tail.", "The rest of the states lies in shells that aren't named, such as most elements' outer s, or in no orbital, as between the atoms. Most metals' empty p shells aren't projected on, so their neighbours' counts and shares take in part of that weight.", "The d shell of Np is wide enough to take in part of the neighbours' states, so its weight in the filled states and at the Fermi level can be too high.", "The remaining notes are on the crystal's structure and ground state.", "The ground state's moments on neptunium are the spins alone, without the orbital moments that spin–orbit coupling brings. The real moments on neptunium, and their order, may be quite different, or they may vanish.", "r²SCAN+U can choose the wrong magnetic order, or give one to a crystal that really has none."], "caution": "The crystal's structure or ground state is in some doubt; see the notes after the results.", "structure": {"cell": {"a": 6.68, "b": 3.665, "c": 8.208, "beta": 108.66}, "sites": [["Np", "4i", 0.0951, 0, 0.292], ["O", "4i", 0.2021, 0, 0.5998], ["O", "4i", 0.4025, 0, 0.2188], ["F", "2a", 0, 0, 0]], "relaxed_in": "r²SCAN+U (U = 1 eV on Np)", "starting_structure": "a calculated one from the Alexandria database"}, "values": {"filled_shells": {"Np 6d": {"electrons_per_atom": 1.4, "centre_eV": -4.59, "lower_mark_eV": -5.7, "upper_mark_eV": -2.7}, "Np 5f": {"electrons_per_atom": 3.6, "centre_eV": -1.74, "lower_mark_eV": -4.0, "upper_mark_eV": -0.5}, "O 2p": {"electrons_per_atom": 4.6, "centre_eV": -3.42, "lower_mark_eV": -5.3, "upper_mark_eV": -1.9}, "F 2p": {"electrons_per_atom": 5.4, "centre_eV": -4.39, "lower_mark_eV": -5.6, "upper_mark_eV": -2.7}}, "states_at_the_fermi_level_per_eV_per_atom": 0.14, "mean_states_per_eV_per_atom_in_ranges_from_the_fermi_level": {"−1.5 to 0 eV": 0.48, "−0.3 to 0 eV": 0.16, "0 to 0.3 eV": 0.16, "0 to 1.5 eV": 0.3}, "shares_at_the_fermi_level_percent": {"Np 5f": 70, "O 2p": 24, "Np 6d": 2, "F 2p": 1, "the rest": 3}, "states_at_the_fermi_level_per_eV_per_atom_of_its_element": {"Np 6d": 0.012, "Np 5f": 0.36, "O 2p": 0.06, "F 2p": 0.006}}, "ground_state": {"method": "r²SCAN+U", "program": "dft", "energy_above_hull_meV_per_atom": 89, "magnetic_order": "antiferromagnetic", "kind_of_order_is_decided_in_this_method": false}, "notes_on_the_results": {"notes": ["Within 1.5 eV of the Fermi level the density of states, per eV and atom and averaged over about 0.1 eV, is highest (0.95) at −1.15 eV. It stays above half of that from −1.28 to −0.63 eV. Unaveraged, it is under 0.002, as in a gap or a very light band, from about −1.71 to −1.31 eV.", "The remaining notes are on the crystal's structure and ground state.", "The crystal's relaxation began in space group R-3m with 7 atoms in the primitive cell, and didn't keep that symmetry.", "The magnetic order is undecided, since the lowest states are too close to rank with confidence.", "The electrons with a U may settle in several states, and this is the lowest that a search found in this cell. An order of f orbitals can distort a crystal far more here than it really does.", "The crystal comes out as a metal with its U, which suits insulators: a U favours moments, and an order of charges or orbitals that would open a gap can be missed."]}, "run_times": {"this_property": ["r²SCAN+U single point with density of states (14 atoms, 363 k-points, 2,000-point k-mesh for the density of states, spin-polarised): 3.4 min on 16 vCPUs (Intel Xeon)."]}}